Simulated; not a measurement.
{"formula": "K7NaZn2O6", "space_group": "P-1", "property": "electric field gradients and quadrupole couplings", "method": {"name": "r²SCAN", "program": "dft", "known_error": "In our tests on 74 crystals, 83 quadrupole couplings of various elements lay typically 10% from the measured ones, and within 25% four times in five, though small ones can be far off."}, "notes": ["The gradients are for atoms at rest. Vzz is the tensor's principal value of largest size. A coupling is the size of eQVzz/h, for the isotope's tabulated quadrupole moment Q (Stone, IAEA, INDC(NDS)-0833, 2021). A site's number counts its element's sites in the structure's order.", "The remaining notes are on the crystal's structure and ground state.", "The gap of an oxide of Zn, Cd, In or tetravalent Sn in r²SCAN is often half the real one."], "caution": "Some of these results are doubtful; see the notes after them.", "values": {"sites": {"K1": {"Vzz_1e21_V_per_m2": 1.68, "asymmetry": 0.61, "isotope": "39K", "quadrupole_coupling_size_MHz": 2.45, "highest_NQR_line_MHz": 1.3}, "K2": {"Vzz_1e21_V_per_m2": -2.14, "asymmetry": 0.94, "isotope": "39K", "quadrupole_coupling_size_MHz": 3.12, "highest_NQR_line_MHz": 1.77}, "K3": {"Vzz_1e21_V_per_m2": -2.68, "asymmetry": 0.71, "isotope": "39K", "quadrupole_coupling_size_MHz": 3.91, "highest_NQR_line_MHz": 2.11}, "K4": {"Vzz_1e21_V_per_m2": -3.34, "asymmetry": 0.44, "isotope": "39K", "quadrupole_coupling_size_MHz": 4.87, "highest_NQR_line_MHz": 2.51}, "K5": {"Vzz_1e21_V_per_m2": -2.96, "asymmetry": 0.49, "isotope": "39K", "quadrupole_coupling_size_MHz": 4.32, "highest_NQR_line_MHz": 2.25}, "K6": {"Vzz_1e21_V_per_m2": -2.47, "asymmetry": 0.27, "isotope": "39K", "quadrupole_coupling_size_MHz": 3.61, "highest_NQR_line_MHz": 1.83}, "K7": {"Vzz_1e21_V_per_m2": -1.45, "asymmetry": 0.89, "isotope": "39K", "quadrupole_coupling_size_MHz": 2.11, "highest_NQR_line_MHz": 1.19}, "Na": {"Vzz_1e21_V_per_m2": 1.31, "asymmetry": 0.01, "Vzz_axis": "at 86° to its shortest bond (to O)", "isotope": "23Na", "quadrupole_coupling_size_MHz": 3.29, "highest_NQR_line_MHz": 1.65}, "Zn1": {"Vzz_1e21_V_per_m2": 21.0, "asymmetry": 0.06, "isotope": "67Zn", "quadrupole_coupling_size_MHz": 61.9, "highest_NQR_line_MHz": 18.6}, "Zn2": {"Vzz_1e21_V_per_m2": 21.1, "asymmetry": 0.03, "isotope": "67Zn", "quadrupole_coupling_size_MHz": 62.2, "highest_NQR_line_MHz": 18.7}, "O1": {"Vzz_1e21_V_per_m2": 5.33, "asymmetry": 0.63, "isotope": "17O", "quadrupole_coupling_size_MHz": 3.3, "highest_NQR_line_MHz": 0.928}, "O2": {"Vzz_1e21_V_per_m2": 4.52, "asymmetry": 0.52, "isotope": "17O", "quadrupole_coupling_size_MHz": 2.8, "highest_NQR_line_MHz": 0.8}, "O3": {"Vzz_1e21_V_per_m2": 4.93, "asymmetry": 0.98, "isotope": "17O", "quadrupole_coupling_size_MHz": 3.05, "highest_NQR_line_MHz": 0.811}, "O4": {"Vzz_1e21_V_per_m2": 5.48, "asymmetry": 0.58, "isotope": "17O", "quadrupole_coupling_size_MHz": 3.39, "highest_NQR_line_MHz": 0.962}, "O5": {"Vzz_1e21_V_per_m2": 5.3, "asymmetry": 0.65, "isotope": "17O", "quadrupole_coupling_size_MHz": 3.28, "highest_NQR_line_MHz": 0.919}, "O6": {"Vzz_1e21_V_per_m2": 5.65, "asymmetry": 0.72, "isotope": "17O", "quadrupole_coupling_size_MHz": 3.5, "highest_NQR_line_MHz": 0.968}}}, "structure": {"cell": {"a": 6.78, "b": 8.967, "c": 10.886, "alpha": 106.58, "beta": 90.64, "gamma": 109.18}, "sites": [["K", "2i", 0.0016, 0.3665, 0.313], ["K", "2i", 0.0025, 0.007, 0.3039], ["K", "2i", 0.0591, 0.8435, 0.0186], ["K", "2i", 0.2791, 0.5619, 0.0902], ["K", "2i", 0.4516, 0.1656, 0.5953], ["K", "2i", 0.4828, 0.6427, 0.63], ["K", "2i", 0.4978, -0.0002, 0.8054], ["Na", "2i", 0.199, 0.3924, 0.7845], ["Zn", "2i", 0.0814, 0.7574, 0.4394], ["Zn", "2i", 0.4182, 0.2492, 0.058], ["O", "2i", 0.164, 0.7584, 0.2728], ["O", "2i", 0.2106, 0.3326, 0.5504], ["O", "2i", 0.2175, 0.178, 0.1665], ["O", "2i", 0.2796, 0.8422, 0.5863], ["O", "2i", 0.2919, 0.6796, 0.8844], ["O", "2i", 0.3228, 0.2466, 0.8916]], "relaxed_in": "r²SCAN", "starting_structure": "a guess, made by putting other elements into another crystal's structure, and relaxing or resizing it with learned potentials"}, "ground_state": {"method": "r²SCAN", "program": "dft", "energy_above_hull_meV_per_atom": 0, "magnetic_order": "none"}, "notes_on_the_results": {"notes": ["Where the asymmetry is near 1, Vzz's sign and axis say little."]}, "run_times": {"this_property": ["r²SCAN single point with electric field gradients (32 atoms, 72 k-points): 24 s on 16 vCPUs (Intel Xeon)."]}}